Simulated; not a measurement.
{"formula": "Li2Pb3USe6", "space_group": "C2/m", "property": "refractive index and optical absorption", "method": {"name": "r²SCAN+rVV10 by independent particles, moved to HSE06's gap, without excitons, local fields, phonons or spin–orbit coupling", "program": "dft", "known_error": "We have no test on magnets, and in our tests on 54 other crystals with direct gaps over 1.2 eV, it missed the refractive index measured below the gap by 3% on average."}, "notes": ["Spin–orbit coupling, which is left out, splits a partly filled f shell, and may change the gap and this spectrum markedly.", "The onsets share the error of HSE06's gap. We have no test on such magnets, and in our tests on four magnetic dioxides of actinides HSE06 missed the measured gap by 0.3 eV on average.", "The remaining notes are on the crystal's structure and ground state.", "A partly filled 5f shell has several states in r²SCAN, and a calculation can end in one that is up to 0.1 eV per atom above the lowest, with another gap and another ranking of the magnetic orders.", "The ground state's moments on uranium are the spins alone, without the orbital moments that spin–orbit coupling brings. The real moments on uranium, and their order, may be quite different, or they may vanish.", "r²SCAN puts the filled 5f levels of uranium too high and the empty ones too low, so the real gap may be much wider than r²SCAN's.", "r²SCAN+rVV10 can choose the wrong magnetic order, or give one to a crystal that really has none."], "caution": "Some of these results are doubtful; see the notes after them.", "values": {"refractive_index_at_long_wavelengths": 2.88, "electronic_permittivity": 8.28, "refractive_index_at_589_nm": 3.05, "refractive_index_at_589_nm_by_polarisation": {"along b": 2.97, "nearly perpendicular to the bc plane": 3.04, "at 4° from c": 3.13}, "birefringence_at_long_wavelengths": 0.162, "birefringence_at_589_nm": 0.159, "abbe_number": null, "onset_of_direct_absorption_at_1_per_μm_eV": 1.94, "onset_above_band_gap_eV": 0.1, "onset_of_direct_absorption_at_10_per_μm_eV": 3.12, "direct_absorption_at_589_nm_per_μm": 3.5, "efficiency_of_an_ideal_solar_cell_0.5_μm_thick_by_direct_absorption_percent": 16.4}, "structure": {"cell": {"a": 7.18, "b": 12.425, "c": 7.395, "beta": 108.55}, "sites": [["Li", "4g", 0, 0.172, 0], ["Pb", "2c", 0, 0, 0.5], ["Pb", "4h", 0, 0.3343, 0.5], ["U", "2b", 0, 0.5, 0], ["Se", "4i", 0.2521, 0, 0.2367], ["Se", "8j", 0.2394, 0.337, 0.2234]], "relaxed_in": "r²SCAN+rVV10", "starting_structure": "a calculated one from the Alexandria database"}, "ground_state": {"method": "r²SCAN+rVV10", "program": "dft", "energy_above_hull_meV_per_atom": 24, "magnetic_order": "antiferromagnetic", "kind_of_order_is_decided_in_this_method": false}, "notes_on_the_results": {"notes": ["Every transition is moved up by 0.99 eV, which makes the least direct gap 1.90 eV, as in HSE06. The band gap in HSE06 is 1.84 eV, and without phonons nothing is absorbed between the two. The spectrum's run in the DFT code moved the transitions up by 1.02 eV, and our own script moved them from there to HSE06's direct gap, keeping their dipoles and finding the change in ε₁ by the Kramers–Kronig relation.", "The transition across r²SCAN+rVV10's least direct gap is forbidden or nearly so: its Kane energy 2|p|²/m is under 0.01 eV. The first transition at that point whose mean Kane energy is 1 eV or more lies 1.69 eV higher.", "Some polarisation reaches 1 per μm at 1.92 eV, and at 2.03 eV all of them do, a spread of 0.11 eV. The first polarisation lies at 34° from c and the last at 19° from a, 87° apart.", "Up to 9 eV, the mean ε₂, smoothed by 0.1 eV, has peaks of 0.72 at 2.1 eV and 21 at 5.2 eV.", "Light of 589 nm lies above the direct gap, so the index there is the real part of a complex one, which we haven't tested and which can change fast with the wavelength. The mean index rises by 0.2471 from 656 to 486 nm, for an Abbe number of 8.3, which doesn't count, since the crystal absorbs at or near those wavelengths.", "The mean indices, the absorption, its onsets and the efficiency are from n and k averaged over the three principal polarisations, whose permittivities are the eigenvalues of the complex tensor. The electronic permittivity is the mean of those eigenvalues in the static limit, and so needn't be the mean index squared. At 589 nm the three polarisations have indices of 2.97, 3.06 and 3.11, and coefficients 4πk/λ of 3.9, 1.9 and 4.8 per μm. The principal polarisations aren't all linear here, so their indices differ from those of linear ones, which give the birefringence. The onsets that are given for single polarisations are for linear ones, which needn't be these. Where the polarisations differ much, a real film or powder can be far from their mean, depending on its grains' size and orientation.", "Sunlight (AM1.5G) offers 18.6 mA/cm² above the band gap of 1.84 eV, of which a film 500 nm thick on a mirror, with no reflection at its front, absorbs 11.7 by direct transitions. With only the radiative loss of a perfect absorber with that gap, a film's efficiency would be 16.4%. That is as uncertain as the absorption near the edge.", "The shift exceeds the gap that it corrects, so the strength of the absorption near the edge is uncertain. Where that absorption is strong, the index is uncertain too, even at long wavelengths. In a magnet one shift for all transitions is crude, and those within an ion's own shell, which colour many such crystals, are missing. With Pb and uranium, spin–orbit coupling could lower the edge by anything from almost nothing to about 1.2 eV, and no value from this spectrum is corrected for that. If p, d or f levels of Pb and uranium form a band edge, spin–orbit coupling mixes them, which can brighten a weak or forbidden transition, though not one that parity forbids, and can shrink the spread between polarisations. r²SCAN+rVV10 misplaces the f levels of uranium, so the transitions from or to them are unreliable.", "The HSE06 gap to which the spectrum is moved is itself unsure. Another state of the electrons lies only 0.5 meV per atom above the one that is taken, and has a gap of about 1.7 eV, so the shift hangs on a very small difference in energy.", "The remaining notes are on the crystal's structure and ground state.", "The magnetic order is undecided, since the lowest states are too close to rank with confidence. The spins lie 7.2 Å or more apart and hardly couple, so they would be paramagnetic at all but the lowest temperatures.", "The gap depends on the order: in r²SCAN+rVV10 and on the same k-points, another state, with a net moment of 2.0 μB per formula unit, has a gap that is 0.23 eV narrower.", "The ground state's band edges weren't searched for again with spin–orbit coupling, so its gap with that may be too wide."]}, "run_times": {"this_property": ["HSE06 single point with band energies, 2 runs (24 atoms, 12 k-points, bands at 3 k-points, spin-polarised): 18 to 30 min each on 32 vCPUs (Intel Xeon).", "PBEsol+U single point, 2 runs (24 atoms, 4 k-points, spin-polarised): 32 s to 9.0 min each on 4 vCPUs (Intel Xeon).", "PBEsol+U search for the lowest filling of the orbitals (24 atoms, 4 k-points, spin-polarised, light settings): 13 min on 4 vCPUs (Intel Xeon).", "r²SCAN+rVV10 single point with independent-particle optics, 2 runs (24 atoms, 80 k-points, spin-polarised): 2.8 min (1 k-point for the optics, 61 empty bands) and 2.1 h (137 empty bands, k·p interpolation between the k-points) on 16 vCPUs.", "Together these used 61 vCPU-hours.", "Of these, the runs added for an absorption spectrum (methods run: r²SCAN+rVV10) used 34 vCPU-hours.", "A calculation may also rest on runs that weren't added for it."]}}